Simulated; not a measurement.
{"formula": "CsRb2I2Br", "space_group": "I4/mmm", "property": "refractive index and optical absorption", "method": {"name": "r²SCAN with spin–orbit coupling, by independent particles, with the shift that would give HSE06's gap without the coupling, and without excitons, local fields or phonons", "program": "dft", "known_error": "In our tests it missed 15 measured gaps of compounds of Tl, Pb or Bi by 0.4 eV on average, mostly too low, and eight refractive indices were 4% too high."}, "notes": ["Each transition is smeared by 0.1 eV, which limits how well an onset is placed.", "The onsets rest on HSE06's gap, which is too narrow in such halides, and leave out excitons, which lower a real edge and so take back part of that error. In our tests on five, that gap lay from 1.5 eV under the measured edge of absorption to 0.3 above it.", "The remaining notes are on the crystal's structure and ground state.", "The gap of a halide in r²SCAN+rVV10 is typically 25 to 35% too narrow, by our tests.", "With spin–orbit coupling a gap in r²SCAN+rVV10 is usually too narrow, so it needn't be nearer the real one than the gap without."], "structure": {"cell": {"a": 5.139, "c": 21.857}, "sites": [["Cs", "2a", 0, 0, 0], ["Rb", "4e", 0, 0, 0.3389], ["I", "4e", 0, 0, 0.1717], ["Br", "2b", 0, 0, 0.5]], "relaxed_in": "r²SCAN+rVV10", "starting_structure": "a calculated one, made by putting other elements into a structure from the Materials Project or the Crystallography Open Database and relaxing it with the learned potential PET-OMat"}, "values": {"refractive_index_at_long_wavelengths": 1.68, "electronic_permittivity": 2.81, "refractive_index_at_589_nm": 1.71, "birefringence_at_long_wavelengths": 0.004, "birefringence_at_589_nm": 0.004, "abbe_number": 29, "onset_of_direct_absorption_at_1_per_μm_eV": 4.68, "onset_above_band_gap_eV": 0.07, "onset_of_direct_absorption_at_10_per_μm_eV": 5.58, "direct_absorption_at_589_nm_per_μm": 0, "efficiency_of_an_ideal_solar_cell_0.5_μm_thick_by_direct_absorption_percent": 0.0}, "ground_state": {"method": "r²SCAN+rVV10", "program": "dft", "energy_above_hull_meV_per_atom": 24, "magnetic_order": "none"}, "notes_on_the_results": {"notes": ["Every transition is moved up by 0.42 eV, which without the coupling would make the least direct gap 4.92 eV, as in HSE06. The coupling narrows r²SCAN's least direct gap by 0.31 eV, to 4.19 eV, which the shift makes 4.61 eV. It narrows r²SCAN's band gap by 0.31 eV, and the same change turns the 4.92 eV in HSE06 into 4.61 eV.", "The polarisations' onsets lie close together: their spread, from where one reaches 1 per μm to where all do, is 0.03 eV.", "Up to 12 eV, the mean ε₂, smoothed by 0.1 eV, has peaks of 3.6 at 7.0 eV and 3.5 at 9.2 eV.", "Without the coupling, by the same functional and shift, absorption would reach 1 per μm at 4.95 eV, which is 0.03 eV above its band gap of 4.92 eV; the index at 589 nm would be 1.71; the Abbe number would be 29.5; a film's efficiency would be 0.0%."]}, "run_times": {"this_property": ["r²SCAN single point, 2 runs (6 atoms): 7 s (75 k-points) and 7 s (128 k-points) on 4 vCPUs (Intel Xeon).", "r²SCAN single point with band energies, 2 runs (6 atoms, 75 k-points): 6 s (bands at 3 k-points) and 11 s (bands at 49 k-points) on 4 vCPUs (Intel Xeon).", "HSE06 single point with band energies (6 atoms, 25 k-points, bands at 4 k-points): 13 s on 16 vCPUs (Intel Xeon).", "r²SCAN+SOC single point with band energies (6 atoms, 75 k-points, with a search for the band edges over many further k-points): 15 s on 16 vCPUs (Intel Xeon).", "r²SCAN+SOC single point with independent-particle optics (6 atoms, 72 k-points, 4,608-point k-mesh for the optics, 164 bands): 3.7 min on 16 vCPUs (Intel Xeon).", "r²SCAN single point with independent-particle optics (6 atoms, 72 k-points, 4,608-point k-mesh for the optics, 82 bands): 70 s on 16 vCPUs (Intel Xeon).", "r²SCAN single point with independent-particle optics (6 atoms, 64 k-points, 82 bands, k·p interpolation between the k-points): 38 s on 4 vCPUs (Intel Xeon).", "Together these used 90 vCPU-minutes."]}}